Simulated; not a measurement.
{"formula": "Li2Mg2MnFe(PO4)4", "space_group": "P1", "property": "relaxed structure and formation energy", "method": {"name": "r²SCAN+U (U = 1.7 eV on Mn and 2.5 eV on Fe)", "program": "dft", "known_error": "On oxides and halides with a U in our tests, it missed measured formation enthalpies by 0.03 eV per atom and volumes by 1% on average. Its competing phases and elements may have used any of our builds. Put on one zero, their energies agreed within 0.13 meV per atom in nine of ten, but about one magnetic run in fifty ended in another state."}, "notes": ["A learned potential took the relaxation's first steps, and DFT finished it. No distortion of lower symmetry was looked for, except any that an order of spins or orbitals brings, so the crystal may be unstable against one.", "The hull is built from a list of measured and predicted phases of these elements, in the same method. Most of those were relaxed by a learned potential and then loosely by DFT, which in a few left the potential's cell as it was.", "The energies of the metals with a U, and of O₂, F₂ and Cl₂, each have a shift that is fitted to measured formation enthalpies.", "A label such as Li1 counts that element's sites, in the structure's order.", "Our list of phases has no other structure of this formula, so none was compared.", "The relaxed crystal is itself among the listed phases, one from the Materials Project.", "Its gap is called direct or indirect in the zone of the magnetic cell, which is twice as large as the crystal's primitive cell and folds its bands.", "In our tests on oxides, the gap in r²SCAN with a U missed measured ones by 0.5 eV on average, and was about as often too wide as too narrow.", "r²SCAN+U can choose the wrong magnetic order, or give one to a crystal that really has none."], "caution": "Some of these results are doubtful; see the notes after them.", "structure": {"cell": {"a": 4.764, "b": 5.889, "c": 9.967, "alpha": 90.14, "beta": 90.74, "gamma": 90.38}, "sites": [["Li", "1a", 0, 0, 0], ["Li", "1a", 0.4874, 0.4186, 0.4986], ["Mg", "1a", 0.0259, 0.2065, 0.2844], ["Mg", "1a", 0.4727, 0.2104, 0.782], ["Mn", "1a", 0.5526, 0.7095, 0.2234], ["Fe", "1a", 0.969, 0.7086, 0.7288], ["P", "1a", 0.0887, 0.7083, 0.4057], ["P", "1a", 0.4141, 0.7109, 0.9108], ["P", "1a", 0.572, 0.2112, 0.1009], ["P", "1a", 0.9183, 0.2088, 0.6017], ["O", "1a", 0.1581, 0.7116, 0.5564], ["O", "1a", 0.2226, 0.9071, 0.3306], ["O", "1a", 0.2323, 0.496, 0.3456], ["O", "1a", 0.2344, 0.2218, 0.6144], ["O", "1a", 0.2573, 0.198, 0.1129], ["O", "1a", 0.2581, 0.9175, 0.8459], ["O", "1a", 0.2726, 0.5133, 0.8329], ["O", "1a", 0.3368, 0.7085, 0.0605], ["O", "1a", 0.6747, 0.2111, 0.9574], ["O", "1a", 0.707, 0.4112, 0.1822], ["O", "1a", 0.727, 0.0058, 0.1712], ["O", "1a", 0.7306, 0.7227, 0.8936], ["O", "1a", 0.7657, 0.7002, 0.3864], ["O", "1a", 0.7712, 0.4179, 0.673], ["O", "1a", 0.7901, 0.0075, 0.6829], ["O", "1a", 0.8115, 0.2097, 0.4579]], "relaxed_in": "r²SCAN+U (U = 1.7 eV on Mn and 2.5 eV on Fe)", "before_relaxation": {"source": "a calculated one from the Materials Project", "space_group": "P1", "cell": {"a": 4.831, "b": 5.975, "c": 10.096, "alpha": 90.03, "beta": 90.75, "gamma": 90.39}, "sites": [["Li", "1a", 0, 0, 0], ["Li", "1a", 0.4884, 0.4329, 0.4977], ["Mg", "1a", 0.0238, 0.2161, 0.2829], ["Mg", "1a", 0.4728, 0.2161, 0.7796], ["Mn", "1a", 0.5504, 0.7154, 0.2203], ["Fe", "1a", 0.9687, 0.7161, 0.7259], ["P", "1a", 0.0854, 0.7167, 0.4026], ["P", "1a", 0.4136, 0.7167, 0.9066], ["P", "1a", 0.5688, 0.2153, 0.099], ["P", "1a", 0.9198, 0.2174, 0.6001], ["O", "1a", 0.1532, 0.7161, 0.553], ["O", "1a", 0.2157, 0.9168, 0.3295], ["O", "1a", 0.2309, 0.5075, 0.3414], ["O", "1a", 0.2341, 0.2299, 0.6131], ["O", "1a", 0.2559, 0.2031, 0.1122], ["O", "1a", 0.2569, 0.9216, 0.8414], ["O", "1a", 0.2727, 0.5195, 0.83], ["O", "1a", 0.3365, 0.7166, 0.0557], ["O", "1a", 0.6695, 0.2125, 0.9559], ["O", "1a", 0.7046, 0.4149, 0.1787], ["O", "1a", 0.7241, 0.011, 0.1697], ["O", "1a", 0.7282, 0.7284, 0.889], ["O", "1a", 0.7636, 0.7055, 0.3839], ["O", "1a", 0.7724, 0.4241, 0.6721], ["O", "1a", 0.7919, 0.0154, 0.6799], ["O", "1a", 0.814, 0.221, 0.4569]]}}, "values": {"formation_energy_eV_per_atom": -2.575, "energy_above_hull_meV_per_atom": 10, "band_gap_eV": 1.86, "gap_is_direct": false, "least_direct_gap_eV": 1.87, "density_g_per_cm3": 3.29, "volume_Å3_per_atom": 10.75, "magnetic_order": "antiferromagnetic", "kind_of_order_is_decided_in_this_method": true, "net_moment_μB_per_formula_unit": 0.0, "dimensions_of_bonding": 3, "is_polar": true, "nearest_neighbours_Å": {"P–O": 1.51, "Mn–O": 1.91, "Fe–O": 1.95, "Li–O": 1.99, "Mg–O": 1.99}, "neighbours": {"Li1 and Li2": "6 O at 1.99 to 2.43 Å [LiO₆ octahedron, uneven bonds, angles 67 to 117°]", "Mg1 and Mg2": "6 O at 1.99 to 2.19 Å [MgO₆ octahedron, angles 67 to 116°]", "Mn": "6 O (4 at 1.91 to 2.00 and 2 at 2.24 to 2.33 Å)", "Fe": "6 O at 1.95 to 2.17 Å [FeO₆ octahedron, uneven bonds, angles 68 to 119°]", "P1, P2, P3 and P4": "4 O at 1.51 to 1.59 Å", "O1 and O12": "1 P at 1.52 to 1.53 Å, 1 Fe at 1.95 to 2.01 Å (P–O–Fe 131 to 140°) and 1 Li at 2.32 to 2.41 Å", "O2": "1 P at 1.53 Å, 1 Mg at 2.05 Å and 1 Mn at 2.24 Å", "O3": "1 P at 1.55 Å, 1 Li at 1.99 Å, 1 Mg at 2.05 Å and 1 Mn at 2.33 Å", "O4, O5, O9 and O16": "1 P at 1.51 to 1.52 Å, 1 Mg at 1.99 to 2.05 Å and 1 Li at 2.02 to 2.04 Å", "O6 and O14": "1 P at 1.57 to 1.59 Å, 1 Li at 2.04 to 2.19 Å, 1 Mg at 2.10 to 2.17 Å and 1 Fe at 2.02 to 2.17 Å", "O7 and O15": "1 P at 1.54 to 1.56 Å, 1 Mg at 2.09 to 2.18 Å and 1 Fe at 2.01 to 2.12 Å", "O8 and O13": "1 P at 1.54 to 1.55 Å, 1 Mn at 1.91 Å (P–O–Mn 129 to 134°) and 1 Li at 2.40 to 2.43 Å", "O10": "1 P at 1.56 Å, 1 Mn at 1.95 Å (P–O–Mn 129°) and 1 Mg at 2.19 Å", "O11": "1 P at 1.58 Å, 1 Mn at 2.00 Å, 1 Mg at 2.15 Å and 1 Li at 2.16 Å"}, "shortest_distances_of_other_pairs_Å": {"Li–P": 2.6, "Li–Mg": 3.08, "Li–Fe": 3.2, "Li–Mn": 3.25, "Mg–Mn": 3.73, "Mg–Fe": 3.8}, "lowest_mixture_of_other_formulas": [{"formula": "LiMgPO4", "space_group": "Pnma", "share_of_atoms": 0.538, "formation_energy_eV_per_atom": -2.857, "structure_is_from": "the Materials Project"}, {"formula": "MnPO4", "space_group": "P2_1/c", "share_of_atoms": 0.231, "formation_energy_eV_per_atom": -2.34, "structure_is_by_analogy": true}, {"formula": "FePO4", "space_group": "P-1", "share_of_atoms": 0.231, "formation_energy_eV_per_atom": -2.197, "structure_is_from": "the Materials Project"}], "energy_above_that_mixture_meV_per_atom": 10}, "notes_on_the_results": {"notes": ["Through its 6 O, Li1 shares edges with 1 Mg, 1 Fe and 2 P, and corners with 2 Mg, 2 Mn and 2 P. Through its 6 O, Li2 shares edges with 1 Mg, 1 Mn and 2 P, and corners with 2 Mg, 2 Fe and 2 P. Through its 6 O, Mg1 shares edges with 1 Li and 1 P, and corners with 2 Li, 4 Mn and 4 P. Through its 6 O, Mg2 shares edges with 1 Li and 1 P, and corners with 2 Li, 4 Fe and 4 P. Through its 6 O, Mn shares edges with 1 Li and 1 P, and corners with 2 Li, 4 Mg and 4 P. Through its 6 O, Fe shares edges with 1 Li and 1 P, and corners with 2 Li, 4 Mg and 4 P. Through its 4 O, each P shares edges with 1 Li, 0 to 1 Mg, 0 to 1 Mn and 0 to 1 Fe, and corners with 1 Li, 2 Mg, 0 to 2 Mn and 0 to 2 Fe.", "The formation energy is relative to bcc Li, hcp Mg, Mn's fitted energy, Fe's fitted energy, black P (measured enthalpies usually start from red P or else from white P, which lies higher) and O₂'s fitted energy.", "The FePO₄ in the mixture lies 17 meV per atom below a measured form, which is in space group P3_121 (COD 1518115).", "In rougher runs, whose k-points may differ, another magnetic order lies only 2.7 meV per Mn or Fe atom above the one that is given, and has a gap in r²SCAN+U that is about 0.5 eV narrower.", "Occupations of the d shells' natural orbitals, out of 1 for each spin, with U = 2.5 eV on Fe and 1.7 eV on Mn: Mn, majority 1.00, 0.99 × 3, 0.42 and minority 0.23, 0.13, 0.08, 0.07, 0.05; Fe, majority 1.00 × 3, 0.99 × 2 and minority 0.23, 0.22, 0.11, 0.09, 0.08.", "The electrons with a U may settle in several states, and this is the lowest that a search found in this cell."]}, "run_times": {"relaxation_and_ground_state": ["The learned potential PET-OMat, first guess at the structure, which DFT may not use (26 atoms): 14 s on 4 vCPUs (AMD EPYC).", "r²SCAN+U single point, 28 runs (spin-polarised): from 6 s (52 atoms, 8 k-points, light settings) to 83 s (26 atoms, 128 k-points) on 16 vCPUs, summing to 11 min.", "r²SCAN+U search for the lowest filling of the orbitals (26 atoms, 12 k-points, spin-polarised, light settings): 1.8 min on 4 vCPUs (Intel Xeon).", "r²SCAN+U search for the lowest filling of the orbitals (52 atoms, 8 k-points, spin-polarised, light settings): 9 s on 16 vCPUs (AMD EPYC).", "r²SCAN+U relaxation (26 atoms, 32 k-points, spin-polarised, 7 steps): 50 s on 16 vCPUs (Intel Xeon).", "r²SCAN+U single point with band energies, 2 runs (52 atoms, 64 k-points, spin-polarised): 69 s (bands at 59 k-points) and 4.3 min (bands at 88 k-points) on 16 vCPUs.", "Together these used 4.8 vCPU-hours."]}}